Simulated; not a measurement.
{"formula": "HfTaMo", "space_group": "I4mm", "property": "relaxed structure and formation energy", "method": {"name": "r²SCAN", "program": "dft", "known_error": "On alloys and other crystals with few anions or none in our tests, it missed measured formation enthalpies by 0.05 eV per atom and volumes by 1.5% on average. Its competing phases and elements may have used any of our builds. Put on one zero, their energies agreed within 0.13 meV per atom in nine of ten, but about one magnetic run in fifty ended in another state."}, "notes": ["A learned potential took the relaxation's first steps, and DFT finished it. No distortion of lower symmetry was looked for, except any that an order of spins or orbitals brings, so the crystal may be unstable against one.", "The values with spin–orbit coupling rest on a further run, with no atom moved. All the others leave it out.", "The hull is built from a list of measured and predicted phases of these elements, in the same method. Most of those were relaxed by a learned potential and then loosely by DFT, which in a few left the potential's cell as it was.", "In our tests the cohesive energies of 22 transition metals missed by 0.4 eV per atom on average, and a compound carries its elements' errors in proportion.", "The states at the Fermi level are averaged over about 0.1 eV.", "The formation energy is relative to hcp Hf, bcc Ta and bcc Mo."], "values": {"formation_energy_eV_per_atom": -0.054, "energy_above_hull_meV_per_atom": 79, "cohesive_energy_eV_per_atom": 6.7, "band_gap_eV": 0.0, "states_at_fermi_level_per_eV_per_atom": 1.23, "unenhanced_sommerfeld_coefficient_mJ_per_K2_per_mol_of_atoms": 2.89, "density_g_per_cm3": 13.74, "volume_Å3_per_atom": 18.35, "magnetic_order": "none", "formation_energy_with_spin_orbit_eV_per_atom": -0.059, "band_gap_with_spin_orbit_eV": 0.0, "states_at_fermi_level_with_spin_orbit_per_eV_per_atom": 1.2, "dimensions_of_bonding": 3, "is_polar": true, "nearest_neighbours_Å": {"Ta–Mo": 2.72, "Hf–Mo": 2.89}, "neighbours": {"Hf": "5 Mo (4 at 2.89 and 1 at 3.35 Å), 5 Ta (4 at 3.04 and 1 at 3.12 Å) and 4 Hf at 3.30 Å", "Ta": "4 Mo at 2.72 Å, 5 Hf (4 at 3.04 and 1 at 3.12 Å) and 4 Ta at 3.30 Å", "Mo": "4 Ta at 2.72 Å, 5 Hf (4 at 2.89 and 1 at 3.35 Å) and 4 Mo at 3.30 Å"}, "lowest_mixture_of_other_formulas": [{"formula": "TaMo", "space_group": "Pm-3m", "share_of_atoms": 0.667, "formation_energy_eV_per_atom": -0.199, "structure_is_from": "OQMD"}, {"formula": "Hf", "share_of_atoms": 0.333}], "energy_above_that_mixture_meV_per_atom": 79}, "structure": {"cell": {"a": 3.296, "c": 10.134}, "sites": [["Hf", "2a", 0, 0, 0], ["Ta", "2a", 0, 0, 0.3076], ["Mo", "2a", 0, 0, 0.6693]], "relaxed_in": "r²SCAN", "before_relaxation": {"source": "a calculated one from the Alexandria database", "space_group": "I4mm", "cell": {"a": 3.303, "c": 10.161}, "sites": [["Hf", "2a", 0, 0, 0], ["Ta", "2a", 0, 0, 0.309], ["Mo", "2a", 0, 0, 0.669]]}}, "notes_on_the_results": {"notes": ["Another structure of this formula, one from Alexandria in space group Imma, lies 65 meV per atom below the crystal. That structure has a formation energy of −0.119 eV per atom and 18.8 Å³ per atom, and is listed with 6 atoms in its primitive cell. On its own mesh of k-points, that structure's gap is zero in r²SCAN.", "No lower state came from starting with parallel or opposed spins."]}, "run_times": {"relaxation_and_ground_state": ["The learned potential PET-MAD, first guess at the structure, which DFT may not use (3 atoms): 9 s on 4 vCPUs (AMD EPYC).", "r²SCAN single point, 13 runs: from 6 s (3 atoms, 576 k-points, light settings) to 46 s (6 atoms, 288 k-points, spin-polarised, light settings) on 4 vCPUs (Intel Xeon), summing to 3.6 min.", "r²SCAN relaxation (3 atoms, 800 k-points, 6 steps): 21 s on 4 vCPUs (Intel Xeon).", "r²SCAN relaxation (3 atoms, 4,000 k-points, 6 steps): 15 s on 16 vCPUs (Intel Xeon).", "r²SCAN single point with band energies (3 atoms, 800 k-points, bands at 348 k-points): 22 s on 4 vCPUs (Intel Xeon).", "r²SCAN single point with density of states (3 atoms, 3,087 k-points): 24 s on 4 vCPUs (Intel Xeon).", "r²SCAN+SOC single point with density of states (3 atoms, 3,087 k-points): 26 s on 16 vCPUs (Intel Xeon).", "Together these used 30 vCPU-minutes."]}}